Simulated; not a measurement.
{"formula": "CeRh", "space_group": "Cmcm", "property": "plasma frequency and Fermi velocity", "method": {"name": "r²SCAN", "program": "The DFT code and BoltzTraP2 26.3.1", "known_error": "In our tests on 28 metals, its plasma frequencies missed the measured ones by 13% in the median and were mostly too high, most of all in the magnets Fe and FeSn, at 1.7 and 2.6 times the measured."}, "notes": ["BoltzTraP2 interpolated the bands from 375 irreducible k-points. The sums over the Fermi surface are at 300 K, without spin–orbit coupling. The plasma frequency is Drude's, unscreened. All electrons are taken to have one mean free path λ, which isn't calculated. Correlations that make electrons heavier are left out.", "These are the figures of the magnetic order that is given, and can change much with that order.", "Where Ce's 4f states lie at the Fermi level, their correlation can make the real velocity and plasma frequency far lower.", "The remaining notes are on the crystal's structure and ground state.", "r²SCAN leaves the 4f electron of trivalent Ce at the Fermi level, which can make an insulator a metal. A partly filled 4f shell has several states in r²SCAN, and a calculation can end in one that is up to 0.1 eV per atom above the lowest."], "caution": "The crystal's structure or ground state is in some doubt; see the notes after the results.", "values": {"plasma_frequency_eV": 3.63, "rms_fermi_velocity_1e5_m_per_s": 2.68, "resistivity_times_mean_free_path_1e-16_ohm_m2": 12.0, "lowest_plasma_frequency_eV": 3.27, "highest_plasma_frequency_eV": 4.0, "resistivity_times_mean_free_path_along_best_axis_1e-16_ohm_m2": 10.3, "resistivity_times_mean_free_path_along_worst_axis_1e-16_ohm_m2": 14.5, "spin_polarisation_of_current_percent": -15}, "structure": {"cell": {"a": 3.818, "b": 11.509, "c": 3.941}, "sites": [["Ce", "4c", 0, 0.1368, 0.25], ["Rh", "4c", 0, 0.4035, 0.25]], "relaxed_in": "r²SCAN", "starting_structure": "a calculated one from the Materials Project"}, "ground_state": {"method": "r²SCAN", "program": "dft", "energy_above_hull_meV_per_atom": 0, "magnetic_order": "ferromagnetic", "kind_of_order_is_decided_in_this_method": false}, "notes_on_the_results": {"notes": ["The plasma frequency is 4.00 eV along c, 3.59 along a and 3.27 along b, with a root mean square of 3.63.", "The resistivity times λ is 10.3 × 10⁻¹⁶ Ω m² along c, 12.0 along a and 14.5 along b, with a harmonic mean of 12.0.", "The mean plasma frequency is 2.37 eV for the majority spin and 2.75 eV for the minority spin, which add in squares. In these sums the two spins have 1.13 and 0.39 states per eV and atom, with root-mean-square velocities of 2.03 and 3.99 × 10⁵ m/s. With one relaxation time, the current's spin polarisation is 15%, in favour of the minority spin.", "The remaining notes are on the crystal's structure and ground state.", "One compound that might be among its lowest competing phases, Ce₅Rh₄ (from the Materials Project, space group Pnma, with 36 atoms in its primitive cell), went uncalculated, so the energy above the hull may be too low.", "The magnetic order is undecided, since the lowest states are too close to rank with confidence. DFT often gives a metal weak moments that the real one lacks, so this one's may not be real."]}, "run_times": {"this_property": ["r²SCAN single point with band energies, 3 runs (4 atoms, 2,376 k-points, spin-polarised): from 1.9 min (bands at 320 k-points) to 2.0 min (bands at 375 k-points) on 16 vCPUs (AMD EPYC), summing to 6.0 min.", "BoltzTraP2, band interpolation and Boltzmann transport, 2 runs (4 atoms, 18 bands): 8 s (149 irreducible k-points) and 9 s (375 irreducible k-points) on 4 vCPUs (AMD EPYC).", "Together these used 97 vCPU-minutes."]}}